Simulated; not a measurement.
{"material": "amorphous SiO₂/largely crystalline HfO₂ with an oxide layer of 50% Be and 50% Cs", "family": "dipole layers between amorphous silica and largely crystalline hafnia", "design": {"dopant": "Cs", "codopant": "Be", "share": 50}, "added_cations_1e14_per_cm2": {"Be": 3.63, "Cs": 3.63}, "method": "Learned potentials made this structure. NEP89 quenched the two films, and PET-MAD relaxed them, and then, with every mass set to 25 u, melted the middle of the stack at 5000 K, held it at 3200 K for 4.5 ps, cooled it to 1400 K in 9 ps and then to 100 K, and relaxed it. r²SCAN at 500 eV (PAW, Γ point, dipole correction) then relaxed it for up to 12 steps, towards 0.12 eV/Å. Atoms tagged 0 stayed where the potentials put them, and those tagged 2 moved as one body. The undoped stacks' and crystalline oxides' values were calculated beforehand in the DFT code, with the same PAW files. A threshold shift is the vacuum step of a blank, which is the same stack with a layer of HfO₂, less this stack's.", "check_against_measurements": "This method missed its check: for six elements, differences between mean shifts were 0.32 V off, where 0.25 was allowed and predicting no change gives 0.44. That supports a large change's direction, and not its size. The other quantities are unchecked. No measured shift was compared for Be. No measured shift was compared for Cs.", "limits": "There is no silicon channel, gate metal or fixed charge, and the layer was put at the interface by hand. The potentials have no explicit long-range electrostatics. PET-MAD's energies favour large dipoles more than r²SCAN's do, so it probably exaggerates differences between layers. The slab's free faces can set its gap. The melt's height is fixed by an assumed volume for each oxide, which the added thickness mostly repeats.", "note": "This is one small glass. Its step scatters from glass to glass by 0.6 to 1.2 V, depending on the layer, so only the mean of many is a prediction. A state's shares are as the DFT code divides it among the atoms, and another division would give other shares.", "zero_of_the_shifts": "The blank only adds HfO₂ to HfO₂, which should shift nothing, yet its vacuum step lies 0.26 ± 0.05 V from that of the stack with no layer, for an unknown cause. So the zero of these shifts is unsure by about that much, and those from the blank were mostly more negative than the measured ones.", "threshold_shift_of_all_cells_V": {"mean": -1.373, "standard_error": 0.101, "cells": 124, "mean_from_the_stack_with_no_layer": -1.105}, "r2SCAN": {"vacuum_step_hafnia_less_silica_eV": -0.345, "slab_gap_eV": 4.484, "highest_filled_state_shares": {"O": 0.92, "Si": 0.0, "Hf": 0.05, "Be": 0.01, "Cs": 0.01}, "lowest_empty_state_shares": {"O": 0.66, "Si": 0.27, "Hf": 0.02, "Be": 0.01, "Cs": 0.04}, "threshold_shift_V": -0.571, "largest_force_left_eV_per_angstrom": 0.082, "dopants": {"Be": {"effective_coordination_number": 2.91, "oxygen_bond_angstrom": 1.538, "share_of_its_oxygens_on_Si": 0.36, "share_of_its_oxygens_on_Hf": 0.73}, "Cs": {"effective_coordination_number": 8.08, "oxygen_bond_angstrom": 3.252, "share_of_its_oxygens_on_Si": 0.61, "share_of_its_oxygens_on_Hf": 0.55}}, "Si_O_Si_bridges": 43, "oxygens_on_one_Si": 10, "O_O_bonds": 0}, "structure_from_the_learned_potentials": {"cell_angstrom": [10.5, 10.5, 30.0], "elements": "O O O O O O O O O O Si O O Si O Si O Si Si Si O O Si O Si Si O O O O O O O O O Si Si Si Si O O O O Si Si Si Si O O O O O O Si O Si Si Si O Si Si O O O Si O O O O O O O O O Hf O O Hf O O O O Hf Hf O Hf Hf O O O O O O O Hf Hf Hf O O O Hf O O O O Hf O O O O O Hf Hf O O O O Hf O O O Hf Hf O O Hf Hf O O O Hf O Hf O O Hf Hf O Hf O Hf O O O Be O Cs O Be Be Cs O O O Be Cs Cs O", "tags": "11111101011001100110110011000111111010000000110010101101010001010100000021221212222211112112111112211221111222121222221121212211222221111121221111111111111111", "positions_angstrom": [[2.296, 4.927, 12.579], [4.832, 5.688, 13.115], [9.506, 10.355, 11.427], [1.334, 0.296, 10.233], [9.856, 4.459, 11.189], [0.058, 3.95, 13.652], [4.453, 9.65, 7.22], [10.051, 0.665, 14.037], [8.537, 1.467, 6.771], [8.872, 6.954, 11.124], [3.862, 4.851, 12.105], [7.376, 3.233, 5.458], [0.946, 4.693, 7.46], [5.115, 0.305, 16.889], [5.524, 0.725, 11.245], [6.876, 3.673, 9.381], [5.668, 2.308, 6.983], [4.454, 1.738, 12.08], [1.7, 1.846, 10.569], [7.638, 4.477, 6.499], [7.438, 4.767, 10.408], [7.035, 2.099, 9.76], [7.037, 1.801, 6.243], [3.736, 7.984, 9.278], [10.084, 3.274, 12.247], [10.313, 10.276, 10.011], [4.227, 7.091, 6.872], [0.634, 2.072, 7.051], [2.06, 8.692, 7.353], [8.702, 8.34, 13.565], [6.207, 1.484, 17.104], [3.866, 5.649, 10.658], [4.605, 3.388, 12.037], [0.774, 2.334, 11.765], [10.423, 6.438, 13.084], [10.15, 5.696, 7.483], [8.911, 6.998, 12.765], [1.544, 3.213, 7.789], [5.978, 0.838, 9.63], [6.539, 0.26, 5.866], [0.088, 8.867, 9.185], [5.784, 6.479, 8.848], [7.687, 3.846, 7.997], [4.573, 2.698, 8.109], [6.014, 6.777, 12.822], [4.75, 6.863, 10.027], [0.469, 8.68, 7.603], [9.09, 5.178, 6.358], [5.625, 7.395, 11.304], [5.279, 3.87, 9.023], [7.549, 0.315, 13.356], [10.352, 9.984, 6.828], [3.117, 1.584, 11.217], [9.016, 0.704, 12.811], [9.738, 0.863, 8.958], [1.006, 5.3, 13.578], [5.798, 6.813, 7.241], [8.901, 5.504, 10.418], [4.536, 1.378, 9.065], [9.944, 0.983, 7.357], [3.575, 8.362, 7.69], [7.512, 6.089, 13.032], [6.461, 5.6, 6.412], [3.709, 1.017, 16.421], [6.073, 9.755, 7.082], [4.229, 1.223, 13.585], [9.519, 5.755, 8.977], [6.605, 8.215, 6.93], [3.15, 3.108, 7.448], [6.627, 10.364, 8.498], [1.504, 2.949, 9.377], [10.481, 7.232, 7.086], [4.711, 1.327, 22.725], [8.797, 8.129, 18.528], [1.209, 8.049, 24.114], [1.206, 9.302, 22.531], [8.296, 0.031, 18.716], [6.458, 5.464, 23.014], [1.463, 2.48, 19.038], [1.211, 6.577, 22.727], [6.457, 4.089, 24.484], [8.205, 9.304, 22.532], [9.959, 5.466, 23.014], [4.711, 2.797, 24.116], [1.252, 7.787, 19.035], [1.102, 3.952, 20.383], [10.013, 1.37, 19.046], [10.004, 5.304, 20.929], [8.208, 6.58, 22.724], [8.57, 5.368, 18.791], [2.433, 3.942, 16.574], [1.212, 4.051, 22.534], [6.521, 8.155, 20.289], [6.547, 0.156, 20.83], [2.827, 6.329, 18.778], [1.145, 9.363, 20.305], [1.997, 2.191, 17.057], [2.961, 1.649, 24.542], [2.958, 4.09, 24.493], [0.836, 10.44, 18.657], [8.327, 4.156, 20.295], [9.954, 1.651, 24.542], [2.961, 6.901, 24.542], [6.535, 5.002, 20.867], [5.082, 2.427, 19.813], [7.195, 9.341, 14.609], [1.023, 5.26, 18.875], [6.458, 9.341, 24.49], [8.209, 1.332, 22.716], [4.709, 6.579, 22.723], [2.945, 10.219, 20.858], [9.956, 0.214, 23.015], [4.772, 4.238, 20.364], [6.458, 6.898, 24.541], [9.959, 6.9, 24.54], [4.715, 9.304, 22.529], [4.706, 4.052, 22.533], [2.958, 0.215, 23.014], [3.783, 7.736, 19.79], [9.948, 2.796, 20.538], [1.208, 1.327, 22.731], [4.802, 9.246, 20.356], [4.71, 8.048, 24.114], [9.962, 0.119, 20.807], [2.959, 9.342, 24.483], [8.209, 2.798, 24.11], [6.52, 1.312, 19.086], [2.953, 6.616, 16.897], [8.209, 4.056, 22.528], [6.463, 1.648, 24.539], [8.208, 8.049, 24.115], [9.957, 4.092, 24.486], [6.461, 0.212, 23.014], [2.887, 4.984, 20.846], [8.023, 2.608, 19.026], [10.015, 6.694, 19.326], [8.21, 9.135, 20.382], [5.066, 10.216, 18.464], [1.209, 2.8, 24.118], [8.321, 9.316, 16.193], [2.96, 5.462, 23.019], [9.954, 9.342, 24.487], [9.9, 8.03, 20.826], [4.444, 5.118, 18.696], [3.316, 1.243, 14.826], [1.831, 1.472, 15.043], [6.209, 6.914, 17.385], [10.498, 1.775, 16.744], [8.5, 9.356, 17.656], [2.406, 5.416, 16.119], [0.809, 8.587, 15.965], [5.896, 7.973, 13.857], [8.81, 2.31, 12.421], [5.551, 9.742, 15.795], [0.315, 1.322, 15.175], [7.882, 3.233, 15.506], [2.92, 9.043, 12.364], [1.573, 5.85, 14.927]]}, "structure_after_r2SCAN": {"cell_angstrom": [10.5, 10.5, 30.0], "elements": "O O O O O O O O O O Si O O Si O Si O Si Si Si O O Si O Si Si O O O O O O O O O Si Si Si Si O O O O Si Si Si Si O O O O O O Si O Si Si Si O Si Si O O O Si O O O O O O O O O Hf O O Hf O O O O Hf Hf O Hf Hf O O O O O O O Hf Hf Hf O O O Hf O O O O Hf O O O O O Hf Hf O O O O Hf O O O Hf Hf O O Hf Hf O O O Hf O Hf O O Hf Hf O Hf O Hf O O O Be O Cs O Be Be Cs O O O Be Cs Cs O", "tags": "11111101011001100110110011000111111010000000110010101101010001010100000021221212222211112112111112211221111222121222221121212211222221111121221111111111111111", "positions_angstrom": [[2.37, 4.888, 12.617], [4.896, 5.685, 13.089], [9.615, 10.365, 11.424], [1.404, 0.302, 10.138], [9.906, 4.439, 11.154], [0.124, 3.88, 13.62], [4.453, 9.65, 7.22], [10.106, 0.757, 14.011], [8.537, 1.467, 6.771], [8.928, 6.935, 11.112], [3.921, 4.84, 12.099], [7.376, 3.233, 5.458], [0.946, 4.693, 7.46], [5.446, 0.394, 16.745], [5.543, 0.683, 11.217], [6.876, 3.673, 9.381], [5.668, 2.308, 6.983], [4.521, 1.742, 12.046], [1.746, 1.836, 10.548], [7.638, 4.477, 6.499], [7.456, 4.757, 10.409], [7.029, 2.1, 9.75], [7.037, 1.801, 6.243], [3.736, 7.984, 9.278], [10.12, 3.25, 12.206], [10.368, 10.286, 9.993], [4.227, 7.091, 6.872], [0.634, 2.072, 7.051], [2.06, 8.692, 7.353], [8.824, 8.305, 13.521], [6.578, 1.545, 16.877], [3.875, 5.654, 10.66], [4.681, 3.389, 11.988], [0.791, 2.284, 11.732], [10.478, 6.357, 13.065], [10.15, 5.696, 7.483], [8.984, 6.95, 12.746], [1.544, 3.213, 7.789], [5.978, 0.838, 9.63], [6.539, 0.26, 5.866], [0.088, 8.867, 9.185], [5.784, 6.479, 8.848], [7.687, 3.846, 7.997], [4.573, 2.698, 8.109], [6.082, 6.766, 12.796], [4.757, 6.866, 10.028], [0.469, 8.68, 7.603], [9.09, 5.178, 6.358], [5.667, 7.383, 11.283], [5.279, 3.87, 9.023], [7.618, 0.285, 13.216], [10.352, 9.984, 6.828], [3.151, 1.604, 11.227], [9.088, 0.739, 12.771], [9.738, 0.863, 8.958], [1.057, 5.236, 13.589], [5.798, 6.813, 7.241], [8.926, 5.482, 10.418], [4.536, 1.378, 9.065], [9.944, 0.983, 7.357], [3.575, 8.362, 7.69], [7.574, 6.06, 13.01], [6.461, 5.6, 6.412], [4.025, 1.095, 16.332], [6.073, 9.755, 7.082], [4.369, 1.192, 13.531], [9.519, 5.755, 8.977], [6.605, 8.215, 6.93], [3.15, 3.108, 7.448], [6.627, 10.364, 8.498], [1.504, 2.949, 9.377], [10.481, 7.232, 7.086], [5.218, 1.439, 22.477], [9.336, 8.258, 18.272], [1.716, 8.16, 23.867], [1.713, 9.414, 22.284], [8.749, 0.145, 18.503], [6.965, 5.576, 22.767], [1.94, 2.585, 18.865], [1.718, 6.689, 22.479], [6.964, 4.201, 24.237], [8.712, 9.416, 22.284], [10.466, 5.577, 22.767], [5.218, 2.908, 23.869], [1.78, 7.9, 18.801], [1.587, 4.079, 20.153], [10.424, 1.482, 18.844], [10.5, 5.428, 20.676], [8.715, 6.692, 22.477], [9.089, 5.472, 18.522], [2.815, 3.862, 16.29], [1.719, 4.163, 22.287], [7.046, 8.242, 20.058], [7.038, 0.251, 20.594], [3.327, 6.405, 18.49], [1.647, 9.496, 20.042], [2.31, 2.171, 16.921], [3.468, 1.761, 24.294], [3.465, 4.202, 24.245], [1.345, 10.604, 18.403], [8.807, 4.289, 20.042], [10.461, 1.762, 24.294], [3.468, 7.012, 24.295], [7.024, 5.128, 20.606], [5.566, 2.538, 19.62], [7.337, 9.354, 14.506], [1.518, 5.358, 18.616], [6.965, 9.452, 24.242], [8.716, 1.444, 22.468], [5.216, 6.691, 22.475], [3.447, 10.293, 20.61], [10.463, 0.326, 22.768], [5.261, 4.357, 20.123], [6.964, 7.01, 24.294], [10.466, 7.012, 24.293], [5.222, 9.415, 22.282], [5.213, 4.164, 22.286], [3.465, 0.326, 22.767], [4.357, 7.819, 19.431], [10.407, 2.938, 20.285], [1.715, 1.439, 22.484], [5.303, 9.31, 20.139], [5.217, 8.16, 23.867], [10.457, 0.226, 20.567], [3.466, 9.453, 24.236], [8.716, 2.91, 23.863], [6.963, 1.408, 18.869], [3.344, 6.571, 16.59], [8.716, 4.168, 22.281], [6.97, 1.759, 24.292], [8.715, 8.161, 23.868], [10.464, 4.204, 24.238], [6.968, 0.324, 22.766], [3.381, 5.121, 20.586], [8.445, 2.725, 18.807], [10.532, 6.814, 19.08], [8.714, 9.234, 20.159], [5.493, 10.331, 18.31], [1.716, 2.912, 23.871], [8.511, 9.425, 16.041], [3.467, 5.574, 22.772], [10.461, 9.453, 24.239], [10.408, 8.134, 20.587], [4.933, 5.17, 18.417], [3.521, 1.158, 14.784], [2.017, 1.219, 14.992], [6.705, 6.973, 17.197], [10.749, 1.887, 16.664], [8.892, 9.469, 17.454], [2.665, 5.352, 15.95], [1.11, 8.601, 15.812], [6.0, 7.974, 13.81], [8.826, 2.321, 12.346], [5.713, 9.767, 15.668], [0.49, 1.309, 15.128], [8.302, 3.57, 15.722], [3.068, 9.057, 12.385], [1.541, 5.751, 14.984]]}, "run_times": ["melt and quench of 2 cells with the learned potential PET-MAD, 64 runs (158 atoms): 2,095 to 4,221 s each on 4 vCPUs (AMD EPYC, Intel Xeon).", "r²SCAN relaxation, 125 runs (158 atoms): 93 to 1,151 s each on 16 vCPUs (AMD EPYC, Intel Xeon).", "HSE06 single point, 4 runs (158 atoms): 336 to 896 s each on 16 vCPUs (AMD EPYC, Intel Xeon)."]}